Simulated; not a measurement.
{"formula": "Ca2MgNi2", "space_group": "Immm", "property": "orbital make-up of the electronic states", "method": {"name": "r²SCAN, with Löwdin's projections of the states", "program": "our DFT code", "known_error": "In our tests on 61 crystals, our DFT code and VASP agreed within 0.05 eV on a centre and 1 point on a share nine times in ten, but another choice of orbitals often changes a share by 10 to 60% of itself, and typically moves a centre by 0.1 eV, or by 0.3 for an early metal's d and 0.7 for a metal's p."}, "notes": ["Our DFT code projects the states on free atoms' orbitals, made orthogonal by Löwdin's method, and our own script averages over energy, so counts and shares are approximate.", "A shell's centre is the mean energy of the middle 80% of its filled states, over all its element's atoms, and its marks are the means around their 10% and 90% points. Its count includes its share of the bonds, so a formally empty shell has one too.", "Energies are from the Fermi level, and states are counted down to −12 eV. A shell may have gaps between its marks, so its centre is a mean and needn't be a level. Weight in a distant band can pull a mark far out, and the centre too.", "Densities of states are of both spins, and are converged to about 5%, except beside narrow peaks and in dips. Those at the Fermi level are averaged over about 0.1 eV, so beside a steep edge they take in its tail.", "The empty d shell of Ca is projected on for the shares, and not for the counts.", "The d shell of Ca is wide enough to take in part of the neighbours' states, so its weight at the Fermi level can be too high."], "caution": "Some of these results are doubtful; see the notes after them.", "structure": {"cell": {"a": 4.168, "b": 5.65, "c": 8.873}, "sites": [["Ca", "4i", 0, 0, 0.2982], ["Mg", "2b", 0, 0.5, 0.5], ["Ni", "4g", 0, 0.2927, 0]], "relaxed_in": "r²SCAN", "starting_structure": "a calculated one from the Open Quantum Materials Database"}, "values": {"filled_shells": {"Ni 3d": {"electrons_per_atom": 9.1, "centre_eV": -1.49, "lower_mark_eV": -2.2, "upper_mark_eV": -0.8}}, "states_at_the_fermi_level_per_eV_per_atom": 0.48, "mean_states_per_eV_per_atom_in_ranges_from_the_fermi_level": {"−1.5 to 0 eV": 1.66, "−0.3 to 0 eV": 0.49, "0 to 0.3 eV": 0.44, "0 to 1.5 eV": 0.62}, "shares_at_the_fermi_level_percent": {"Ni 3d": 33, "Ca 3d": 25, "the rest": 41}, "states_at_the_fermi_level_per_eV_per_atom_of_its_element": {"Ca 3d": 0.31, "Ni 3d": 0.4}}, "ground_state": {"method": "r²SCAN", "program": "our DFT code", "energy_above_hull_meV_per_atom": 39, "magnetic_order": "none"}, "notes_on_the_results": {"notes": ["Within 1.5 eV of the Fermi level the density of states, per eV and atom and averaged over about 0.1 eV, is highest (3.76) at −1.20 eV. It stays above half of that from −1.58 to −0.98 eV, which reaches beyond those 1.5 eV. Within 1.5 eV of the Fermi level it is lowest (0.42) at +0.25 eV.", "The rest of the states lies in shells that aren't named, such as most elements' outer s, or in no orbital, as between the atoms. At the Fermi level it is so large that the named shells are a poor description. Most metals' empty p shells aren't projected on, so their neighbours' counts and shares take in part of that weight."]}, "run_times": {"this_property": ["Our DFT code, r²SCAN single point with density of states, 2 runs (5 atoms, 10×10×10 k-mesh, 17×17×17 k-mesh for the density of states): 20 to 26 s each on 16 vCPUs (AMD EPYC).", "Of these, the runs added for the analysis of the shells (methods run: r²SCAN) used 6.9 vCPU-minutes.", "Of these, the runs added for the analysis of the Fermi level (methods run: r²SCAN) used 5.3 vCPU-minutes.", "A calculation may also rest on runs that weren't added for it."]}}